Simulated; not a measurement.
{"formula": "Sr4FeIrO8", "space_group": "Cmmm", "property": "band gap", "method": {"name": "HSE06, without phonons or spin–orbit coupling", "program": "dft", "known_error": "In our tests on 44 magnetic insulators of 3d metals, HSE06 missed the measured gap, mostly an edge of absorption, by 0.7 eV on average, and was usually too wide."}, "notes": ["The least direct gap is taken within one spin.", "HSE06 with spin–orbit coupling isn't set up here for magnets.", "Spin–orbit coupling, which is left out, may change this gap.", "An atomic sphere holds only a third to three quarters of a 4d or 5d ion's spin.", "Coordinates of k are in the reciprocal axes of the conventional cell.", "The remaining notes are on the crystal's structure and ground state.", "r²SCAN+U can choose the wrong magnetic order, or give one to a crystal that really has none."], "caution": "Some of these results are doubtful; see the notes after them.", "values": {"band_gap_eV": 0.71, "gap_type": "indirect", "valence_top_at": "zone-boundary point k = (0.5, 0.5, 0.5)", "conduction_bottom_at": "Γ", "least_direct_gap_eV": 1.04, "least_direct_gap_at": "zone-boundary point k = (0.5, 0.5, 0.5)", "band_gap_with_spin_orbit_eV": null, "sizes_of_the_largest_moments_within_atomic_spheres_μB": {"Fe": 3.99, "Ir": 0.94, "O": 0.19}}, "structure": {"cell": {"a": 5.547, "b": 12.523, "c": 5.576}, "sites": [["Sr", "4i", 0, 0.355, 0], ["Sr", "4j", 0, 0.1431, 0.5], ["Fe", "2a", 0, 0, 0], ["Ir", "2c", 0.5, 0, 0.5], ["O", "4i", 0, 0.1613, 0], ["O", "4j", 0, 0.3407, 0.5], ["O", "8o", 0.2529, 0, 0.2529]], "relaxed_in": "r²SCAN+U (U = 2.5 eV on Fe)", "starting_structure": "a calculated one, made by putting other elements into a structure from the Materials Project or the Crystallography Open Database and relaxing it with the learned potential PET-OMat"}, "ground_state": {"method": "r²SCAN+U", "program": "dft", "energy_above_hull_meV_per_atom": 0, "band_gap_eV": 0.0, "magnetic_order": "ferromagnetic", "kind_of_order_is_decided_in_this_method": false}, "notes_on_the_results": {"notes": ["Those differ slightly, which adds to the error of any difference between the runs, and can by itself fail a check.", "Both edges belong to the minority spin.", "HSE06's state is the lower of two that were found with the d or f orbitals filled differently, by 5 meV per atom.", "HSE06 can hold up moments and open a false gap in a compound of a 4d or 5d metal that is really a metal, as many ruthenates and molybdates are.", "The structure was relaxed as a metal's, since r²SCAN+U leaves it no gap.", "The remaining notes are on the crystal's structure and ground state.", "The magnetic order is undecided, since the lowest states are too close to rank with confidence.", "The ground state's Fermi level lies about 0.6 eV below a gap of about 1.0 eV, with 2 holes between them for every 14 atoms.", "The crystal comes out as a metal with its U, which suits insulators: a U favours moments, and an order of charges or orbitals that would open a gap can be missed.", "The ground state leaves out spin–orbit coupling, which is strong on Ir, and can change or remove the moments, and with them the order and any gap.", "A further run with spin–orbit coupling ended with markedly other moments than the ground state's, which may or may not be the coupling's doing."]}, "run_times": {"this_property": ["HSE06 single point with band energies, 3 runs (14 atoms, 90 k-points, spin-polarised): from 93 s to 1.9 min (both of those: bands at 11 k-points) on 16 vCPUs (AMD EPYC), summing to 5.2 min.", "PBEsol+U single point, 3 runs (14 atoms, 3×3×3 k-mesh, spin-polarised): 8 to 12 s each on 4 vCPUs, summing to 29 s.", "PBEsol+U search for the lowest filling of the orbitals (14 atoms, 3×3×3 k-mesh, spin-polarised, light settings): 93 s on 4 vCPUs (Intel Xeon).", "PBEsol+U single point (14 atoms, 3×3×3 k-mesh, spin-polarised): 7 s on 4 vCPUs (AMD EPYC).", "Together these used 91 vCPU-minutes."]}}